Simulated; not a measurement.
{"formula": "Cs2GeO2", "space_group": "P-1", "property": "orbital make-up of the electronic states", "method": {"name": "r²SCAN+rVV10, with Löwdin's projections of the states", "program": "our DFT code", "known_error": "In our tests on 61 crystals, our DFT code and VASP agreed within 0.05 eV on a centre and 1 point on a share nine times in ten, but another choice of orbitals often changes a share by 10 to 60% of itself, and typically moves a centre by 0.1 eV, or by 0.3 for an early metal's d and 0.7 for a metal's p."}, "notes": ["Our DFT code projects the states on free atoms' orbitals, made orthogonal by Löwdin's method, and our own script averages over energy, so counts and shares are approximate.", "A shell's centre is the mean energy of the middle 80% of its filled states, over all its element's atoms, and its marks are the means around their 10% and 90% points. Its count includes its share of the bonds, so a formally empty shell has one too.", "What a shell has below the lowest energy that is counted, as in the 2s bands of N, O and F, is left out, so its count can be short.", "Energies are from the valence-band top, and states are counted down to −12 eV, or −17 for Cs 5p and Ge 4s. A shell may have gaps between its marks, so its centre is a mean and needn't be a level. Weight in a distant band can pull a mark far out, and the centre too.", "The shares of the highest filled and the lowest empty state are means over any states that are degenerate with them. Those within 0.3 eV can differ, since a flatter band nearby can outweigh that state.", "The empty d shell of Cs isn't projected on, so the other atoms' shares take in part of that weight.", "These states are calculated without spin–orbit coupling, which would split Cs 5p.", "The remaining notes are on the crystal's structure and ground state.", "The gap in r²SCAN+rVV10 is typically 20 to 30% too narrow, by our tests."], "caution": "Some of these results are doubtful; see the notes after them.", "values": {"filled_shells": {"Cs 5p": {"electrons_per_atom": 5.9, "centre_eV": -9.22, "lower_mark_eV": -10.0, "upper_mark_eV": -8.5}, "Ge 4s": {"electrons_per_atom": 1.2, "centre_eV": -5.75, "lower_mark_eV": -8.3, "upper_mark_eV": -0.6}, "Ge 4p": {"electrons_per_atom": 1.6, "centre_eV": -3.09, "lower_mark_eV": -5.9, "upper_mark_eV": -0.3}, "O 2p": {"electrons_per_atom": 5.1, "centre_eV": -3.1, "lower_mark_eV": -6.4, "upper_mark_eV": -1.5}}, "shares_within_0.3_eV_of_the_valence_band_top_percent": {"O 2p": 45, "Ge 4p": 28, "Ge 4s": 17, "the rest": 9}, "shares_within_0.3_eV_of_the_conduction_band_bottom_percent": {"Ge 4p": 41, "O 2p": 8, "Ge 4s": 1, "the rest": 50}, "shares_of_the_highest_filled_state_percent": {"O 2p": 47, "Ge 4p": 27, "Ge 4s": 19, "the rest": 7}, "shares_of_the_lowest_empty_state_percent": {"Ge 4p": 34, "O 2p": 7, "Ge 4s": 1, "the rest": 57}}, "structure": {"cell": {"a": 7.332, "b": 7.579, "c": 10.781, "alpha": 74.23, "beta": 72.77, "gamma": 62.87}, "sites": [["Cs", "2i", 0.0242, 0.0293, 0.2226], ["Cs", "2i", 0.0345, 0.5861, 0.1295], ["Cs", "2i", 0.4704, 0.4841, 0.8143], ["Cs", "2i", 0.493, 0.7688, 0.4674], ["Ge", "2i", -0.0177, 0.6726, 0.5405], ["Ge", "2i", 0.4392, 0.9538, 0.9031], ["O", "2i", 0.1269, 0.5344, 0.3923], ["O", "2i", 0.1811, 0.5931, 0.6335], ["O", "2i", 0.2919, 0.807, 0.9855], ["O", "2i", 0.3305, 0.1642, 0.0087]], "relaxed_in": "r²SCAN+rVV10", "starting_structure": "a calculated one from the Open Quantum Materials Database"}, "ground_state": {"method": "r²SCAN+rVV10", "program": "our DFT code", "energy_above_hull_meV_per_atom": 64, "magnetic_order": "none"}, "notes_on_the_results": {"notes": ["The highest energy at which Cs 5p holds most of the states is −8.31 eV, and the next band begins 0.30 eV above that.", "The rest of the states lies in shells that aren't named, such as most elements' outer s, or in no orbital, as between the atoms. At the conduction-band bottom it is so large that the named shells are a poor description. Most metals' empty p shells aren't projected on, so their neighbours' counts and shares take in part of that weight."]}, "run_times": {"this_property": ["Our DFT code, r²SCAN+rVV10 single point with density of states (20 atoms, 48 k-points, 486-point k-mesh for the density of states): 2.6 min on 16 vCPUs (Intel Xeon)."]}}